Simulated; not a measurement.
{"formula": "LiMnO2", "space_group": "Pmmn", "property": "orbital make-up of the electronic states", "method": {"name": "r²SCAN+U (U = 1.7 eV on Mn), with Löwdin's projections of the states", "program": "our DFT code", "known_error": "In our tests on eleven compounds of Cr to Ni, VASP's U, which acts on other orbitals than our DFT code's, gave the d states 1 to 9 points more of the valence edge, in one made the lowest empty state another band's, and moved the d states' centre up by up to 0.4 eV and the anion's p down by up to 0.6 in the five where those were compared, while another choice of orbitals often changes a share by 10 to 60% of itself."}, "notes": ["Our DFT code projects the states on free atoms' orbitals, made orthogonal by Löwdin's method, and our own script averages over energy, so counts and shares are approximate.", "A shell's centre is the mean energy of the middle 80% of its filled states, over all its element's atoms, and its marks are the means around their 10% and 90% points. Its count includes its share of the bonds, so a formally empty shell has one too.", "What a shell has below the lowest energy that is counted, as in the 2s bands of N, O and F, is left out, so its count can be short.", "Energies are from the valence-band top, and states are counted down to −12 eV. A shell may have gaps between its marks, so its centre is a mean and needn't be a level. Weight in a distant band can pull a mark far out, and the centre too.", "The U lowers the filled states of the shell that it acts on and raises the empty ones, so these figures depend on its size.", "The shares of the highest filled and the lowest empty state are means over any states that are degenerate with them. Those within 0.3 eV can differ, since a flatter band nearby can outweigh that state.", "The rest of the states lies in shells that aren't named, such as most elements' outer s, or in no orbital, as between the atoms. Most metals' empty p shells aren't projected on, so their neighbours' counts and shares take in part of that weight.", "The remaining notes are on the crystal's structure and ground state.", "A real form can lie above another if it is made at high pressure or temperature. DFT can also misrank two forms, as r²SCAN puts rutile above anatase, and hcp Co above bcc.", "In our tests on oxides, the gap in r²SCAN with a U missed measured ones by 0.5 eV on average, and was about as often too wide as too narrow.", "r²SCAN+U can choose the wrong magnetic order, or give one to a crystal that really has none."], "caution": "The crystal's structure or ground state is in some doubt; see the notes after the results.", "structure": {"origin_choice": 2, "cell": {"a": 2.81, "b": 4.575, "c": 5.731}, "sites": [["Li", "2a", 0.25, 0.25, 0.1169], ["Mn", "2a", 0.25, 0.25, 0.6354], ["O", "2b", 0.25, 0.75, 0.1402], ["O", "2b", 0.25, 0.75, 0.6]], "relaxed_in": "r²SCAN+U (U = 1.7 eV on Mn)", "starting_structure": "a measured one from the Crystallography Open Database"}, "values": {"filled_shells": {"Mn 3d": {"electrons_per_atom": 5.0, "centre_eV": -3.69, "lower_mark_eV": -5.9, "upper_mark_eV": -1.1}, "O 2p": {"electrons_per_atom": 5.2, "centre_eV": -3.52, "lower_mark_eV": -5.7, "upper_mark_eV": -1.4}}, "shares_within_0.3_eV_of_the_valence_band_top_percent": {"O 2p": 56, "Mn 3d": 40, "the rest": 4}, "shares_within_0.3_eV_of_the_conduction_band_bottom_percent": {"Mn 3d": 56, "O 2p": 36, "the rest": 7}, "shares_of_the_highest_filled_state_percent": {"O 2p": 62, "Mn 3d": 35, "the rest": 3}, "shares_of_the_lowest_empty_state_percent": {"Mn 3d": 59, "O 2p": 31, "the rest": 10}}, "ground_state": {"method": "r²SCAN+U", "program": "our DFT code", "energy_above_hull_meV_per_atom": 10, "magnetic_order": "antiferromagnetic"}, "notes_on_the_results": {"notes": ["The remaining notes are on the crystal's structure and ground state.", "The crystal lies 10 meV per atom above another structure of this formula, one built by analogy with a form of LiDyO₂, in space group P2_1/c.", "The electrons with a U may settle in several states, and this is the lowest that a search found in this cell."]}, "run_times": {"this_property": ["Our DFT code, r²SCAN+U single point with density of states (16 atoms, 6×6×6 k-mesh, 13×13×13 k-mesh for the density of states, spin-polarised): 42 s on 16 vCPUs (AMD EPYC)."]}}